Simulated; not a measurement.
{"formula": "PbHg2ZnF8", "space_group": "P2/m", "property": "relaxed structure and formation energy", "method": {"name": "r²SCAN", "program": "dft", "known_error": "On oxides and halides in our tests, it missed measured formation enthalpies by 0.07 eV per atom and volumes by 1% on average. Its competing phases and elements may have used any of our builds. Put on one zero, their energies agreed within 0.13 meV per atom in nine of ten, but about one magnetic run in fifty ended in another state."}, "notes": ["The values with spin–orbit coupling rest on a further run, with no atom moved. All the others leave it out. In our tests on four compounds of Pb, formation energies lay 0.12 eV per atom below measured enthalpies on average without the coupling, and 0.03 below with it.", "The hull is built from a list of measured and predicted phases of these elements, in the same method. Most of those were relaxed by a learned potential and then loosely by DFT, which in a few left the potential's cell as it was.", "Without spin–orbit coupling, which lowers free atoms of Tl, Pb, Bi and Po, the cohesive energy is too high.", "A label such as F1 counts that element's sites, in the structure's order.", "Our list of phases has no other structure of this formula, so none was compared.", "Without spin–orbit coupling, the gap in r²SCAN of a halide of Tl or Pb is typically about 10% too narrow."], "structure": {"cell": {"a": 4.301, "b": 7.451, "c": 5.393, "beta": 92.08}, "sites": [["Pb", "1a", 0, 0, 0], ["Hg", "2l", 0.5, 0.2654, 0.5], ["Zn", "1b", 0, 0.5, 0], ["F", "2m", 0.4835, 0, 0.2568], ["F", "2n", 0.387, 0.5, 0.2272], ["F", "4o", 0.0909, 0.2844, 0.7645]], "relaxed_in": "r²SCAN", "before_relaxation": {"source": "a calculated one from the Alexandria database", "space_group": "P2/m", "cell": {"a": 4.628, "b": 7.453, "c": 5.471, "beta": 90.42}, "sites": [["Pb", "1a", 0, 0, 0], ["Hg", "2l", 0.5, 0.2645, 0.5], ["Zn", "1b", 0, 0.5, 0], ["F", "2m", 0.4349, 0, 0.2578], ["F", "2n", 0.3479, 0.5, 0.2383], ["F", "4o", 0.126, 0.2828, 0.7771]]}}, "values": {"formation_energy_eV_per_atom": -2.046, "energy_above_hull_meV_per_atom": 53, "cohesive_energy_eV_per_atom": 3.07, "band_gap_eV": 2.58, "gap_is_direct": false, "least_direct_gap_eV": 3.2, "density_g_per_cm3": 7.94, "volume_Å3_per_atom": 14.39, "magnetic_order": "none", "formation_energy_with_spin_orbit_eV_per_atom": -2.003, "band_gap_with_spin_orbit_eV": 2.57, "least_direct_gap_with_spin_orbit_eV": 3.08, "dimensions_of_bonding": 3, "is_polar": false, "nearest_neighbours_Å": {"Zn–F": 2.03, "Hg–F": 2.31, "Pb–F": 2.46}, "neighbours": {"Pb": "8 F (2 at 2.46, 4 at 2.51 and 2 at 2.66 Å) [distorted PbF₈ cube]", "Hg": "6 F (2 at 2.31, 2 at 2.32 and 2 at 2.37 Å)", "Zn": "6 F (2 at 2.03 and 4 at 2.09 Å) [ZnF₆ octahedron, angles 79 to 101°]", "F1": "2 Hg at 2.37 Å and 2 Pb at 2.46 and 2.66 Å", "F2": "1 Zn at 2.03 Å and 2 Hg at 2.32 Å", "F3": "1 Zn at 2.09 Å, 1 Hg at 2.31 Å and 1 Pb at 2.51 Å"}, "shortest_distances_of_other_pairs_Å": {"Hg–Hg": 3.5, "Pb–Zn": 3.73, "Hg–Zn": 3.81, "Pb–Hg": 3.92}, "lowest_mixture_of_other_formulas": [{"formula": "PbHg4F10", "space_group": "I4/m", "share_of_atoms": 0.625, "formation_energy_eV_per_atom": -1.808, "structure_is_by_analogy": true}, {"formula": "ZnF2", "space_group": "P4_2/mnm", "share_of_atoms": 0.188, "formation_energy_eV_per_atom": -2.591, "structure_is_from": "the Materials Project"}, {"formula": "Pb2ZnF6", "space_group": "P4_2/ncm", "share_of_atoms": 0.188, "formation_energy_eV_per_atom": -2.576, "structure_is_from": "the Materials Project"}], "energy_above_that_mixture_meV_per_atom": 53}, "notes_on_the_results": {"notes": ["DFT reaches this structure both by itself and after a learned potential has taken the relaxation's first steps. No distortion of lower symmetry was looked for, except any that an order of spins or orbitals brings, so the crystal may be unstable against one.", "Through its 8 F, Pb shares edges with 2 Pb, 4 Hg and 2 Zn, and corners with 4 Hg. Through its 6 F, Hg shares edges with 2 Pb and 2 Hg, and corners with 2 Pb and 4 Zn. Through its 6 F, Zn shares edges with 2 Pb, and corners with 8 Hg.", "The formation energy is relative to fcc Pb, solid Hg, hcp Zn and F₂ molecules.", "No moments survive from a start with parallel spins.", "The band gap is indirect, from the zone-boundary point k = (0.5, 0, −0.5) to Γ. The least direct gap lies at Γ. Here k is in the reciprocal axes of the conventional cell."]}, "run_times": {"relaxation_and_ground_state": ["The learned potential PET-MAD, first guess at the structure, which DFT may not use (12 atoms): 15 s on 4 vCPUs (AMD EPYC).", "r²SCAN single point, 3 runs (12 atoms): from 8 s (36 k-points) to 16 s (48 k-points, spin-polarised) on 4 vCPUs (Intel Xeon), summing to 39 s.", "r²SCAN relaxation, 3 runs (12 atoms): from 15 s (36 k-points, 6 steps) to 25 s (48 k-points, 7 steps) on 4 vCPUs (Intel Xeon), summing to 61 s.", "r²SCAN relaxation (12 atoms, 224 k-points, 2 steps): 6 s on 16 vCPUs (Intel Xeon).", "r²SCAN single point with band energies (12 atoms, 60 k-points, bands at 125 k-points): 13 s on 16 vCPUs (Intel Xeon).", "r²SCAN single point with band energies (12 atoms, 60 k-points, bands at 16 k-points): 13 s on 4 vCPUs (Intel Xeon).", "r²SCAN+SOC single point with band energies (12 atoms, 36 k-points, bands at 14 k-points): 19 s on 16 vCPUs (Intel Xeon).", "Together these used 19 vCPU-minutes."]}}